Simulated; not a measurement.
{"formula": "Sr3RuC4", "space_group": "C2/m", "property": "relaxed structure and formation energy", "method": {"name": "r²SCAN", "program": "dft", "known_error": "On alloys and other crystals with few anions or none in our tests, it missed measured formation enthalpies by 0.05 eV per atom and volumes by 1.5% on average. Its competing phases and elements may have used any of our builds. Put on one zero, their energies agreed within 0.13 meV per atom in nine of ten, but about one magnetic run in fifty ended in another state."}, "notes": ["A learned potential took the relaxation's first steps, and DFT finished it. No distortion of lower symmetry was looked for, except any that an order of spins or orbitals brings, so the crystal may be unstable against one.", "The hull is built from a list of measured and predicted phases of these elements, in the same method. Most of those were relaxed by a learned potential and then loosely by DFT, which in a few left the potential's cell as it was.", "In our tests the cohesive energies of 22 transition metals missed by 0.4 eV per atom on average, and a compound carries its elements' errors in proportion.", "The states at the Fermi level are averaged over about 0.1 eV.", "A label such as Sr1 counts that element's sites, in the structure's order.", "Our list of phases has no other structure of this formula, so none was compared."], "structure": {"cell": {"a": 16.495, "b": 3.812, "c": 4.839, "beta": 101.44}, "sites": [["Sr", "2a", 0, 0, 0], ["Sr", "4i", 0.1687, 0, 0.7094], ["Ru", "2d", 0, 0.5, 0.5], ["C", "4i", 0.3378, 0, 0.8016], ["C", "4i", 0.3997, 0, 0.6757]], "relaxed_in": "r²SCAN", "before_relaxation": {"source": "a calculated one from the Alexandria database", "space_group": "C2/m", "cell": {"a": 16.48, "b": 3.841, "c": 4.905, "beta": 101.99}, "sites": [["Sr", "2a", 0, 0, 0], ["Sr", "4i", 0.1687, 0, 0.7075], ["Ru", "2d", 0, 0.5, 0.5], ["C", "4i", 0.3385, 0, 0.805], ["C", "4i", 0.3998, 0, 0.6758]]}}, "values": {"formation_energy_eV_per_atom": -0.097, "energy_above_hull_meV_per_atom": 47, "cohesive_energy_eV_per_atom": 5.36, "band_gap_eV": 0.0, "states_at_fermi_level_per_eV_per_atom": 0.12, "unenhanced_sommerfeld_coefficient_mJ_per_K2_per_mol_of_atoms": 0.29, "density_g_per_cm3": 4.59, "volume_Å3_per_atom": 18.64, "magnetic_order": "none", "dimensions_of_bonding": 3, "is_polar": false, "nearest_neighbours_Å": {"C–C": 1.29, "Ru–C": 2.0, "Sr–C": 2.74}, "neighbours": {"Sr1": "4 C at 2.79 Å [SrC₄ square, angles 86 to 94°; 4 more C at 3.27 Å]", "Sr2": "7 C at 2.74 to 3.11 Å", "Ru": "2 C at 2.00 Å (180° apart)", "C1": "1 C at 1.29 Å and 5 Sr (1 at 2.74, 2 at 3.06 and 2 at 3.11 Å)", "C2": "1 C at 1.29 Å, 1 Ru at 2.00 Å (C–C–Ru 177°) and 4 Sr (2 at 2.75 and 2 at 2.79 Å)"}, "shortest_distances_of_other_pairs_Å": {"Sr–Ru": 3.08, "Sr–Sr": 3.36, "Ru–Ru": 3.81}, "lowest_mixture_of_other_formulas": [{"formula": "Sr2C3", "space_group": "C2/m", "share_of_atoms": 0.833, "formation_energy_eV_per_atom": -0.172, "structure_is_from": "our own calculations"}, {"formula": "Ru", "share_of_atoms": 0.125}, {"formula": "Sr", "share_of_atoms": 0.042}], "energy_above_that_mixture_meV_per_atom": 47}, "notes_on_the_results": {"notes": ["Through its 4 C, Sr1 shares edges with 4 Sr, and corners with 4 Sr (Sr–C–Sr 167°). Through its 7 C, Sr2 shares faces with 2 Sr, edges with 7 Sr, and corners with 6 Sr. That count leaves out Ru.", "The formation energy is relative to fcc Sr (ferromagnetic in r²SCAN, unlike the real metal; the moments lower that metal by about 8 meV per Sr atom), hcp Ru and graphite.", "No moments survive from a start with parallel spins.", "It has no gap, as the valence and conduction bands overlap, by at least 0.23 eV."]}, "run_times": {"relaxation_and_ground_state": ["The learned potential PET-MAD, first guess at the structure, which DFT may not use (8 atoms): 12 s on 4 vCPUs (AMD EPYC).", "r²SCAN single point, 3 runs (8 atoms): from 13 s (225 k-points, light settings) to 22 s (225 k-points, spin-polarised, light settings) on 4 vCPUs (Intel Xeon), summing to 49 s.", "r²SCAN single point (8 atoms, 675 k-points): 7 s on 16 vCPUs (AMD EPYC).", "r²SCAN relaxation (8 atoms, 280 k-points, 7 steps): 7 s on 16 vCPUs (AMD EPYC).", "r²SCAN single point with band energies, 2 runs (8 atoms, 280 k-points): 9 s (bands at 429 k-points) and 11 s (bands at 1,349 k-points) on 16 vCPUs (AMD EPYC).", "r²SCAN single point with band energies, 2 runs (8 atoms, 280 k-points): 17 s (bands at 15 k-points) and 22 s (bands at 38 k-points) on 4 vCPUs (Intel Xeon).", "Together these used 16 vCPU-minutes."]}}